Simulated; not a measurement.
{"formula": "Fe4Pd3Pt2", "space_group": "C2/m", "property": "magnetocrystalline anisotropy and orbital moments", "method": {"name": "r²SCAN with spin–orbit coupling, in the projected form, by second variation, summed by tetrahedra, without the spins' canting", "program": "dft", "known_error": "On 20 ferromagnetic metals in our tests, given their measured structures and orders, it had the measured easy direction for 16 and the anisotropy constant within a factor of two for 10, but another order can reverse its sign. r²SCAN has no unique form for spins that can tilt. On 60 random magnets with small cells, in the DFT code but with smearing, older PAW data and coarser k-meshes, the spin–orbit part in its multicollinear form, which we trust less, differed from the projected form's by a median of 21%, and had the other sign for 6."}, "notes": ["The anisotropy field is 2K/M, the magnetic hardness is √(K/μ₀M²), and the bound on the energy product is for a coercivity as large as that field.", "With so heavy an element, second variation can be a third off a self-consistent result.", "The anisotropy is for 0 K, and includes the dipolar energy. We haven't tested the orbital moments against measurements.", "An element's sites are numbered as they come in the structure.", "The remaining notes are on the crystal's structure and ground state.", "r²SCAN puts the magnetic metals Cr, Fe and Co too low in energy beside many of their compounds, so one that has been made can seem unstable, most of all where that element is among its competing phases.", "r²SCAN can give a metal moments that are too large, or that the real one lacks, and can choose the wrong order."], "values": {"anisotropy_constant_MJ_per_m3": 3.81, "anisotropy_energy_meV_per_magnetic_atom": 0.75, "easy_axis": "[1 0 −0.29]", "hard_axis": "b", "direction_is_clear_of_the_k_point_error": true, "anisotropy_field_T": 7.1, "magnetic_hardness_parameter": 1.63, "bound_on_the_energy_product_kJ_per_m3": 358, "spin_magnetisation_T": 1.34, "orbital_moments_μB": {"spins along [1 0 −0.29]": {"Fe1": 0.062, "Fe2": 0.065, "Pd1": 0.002, "Pd2": 0.019, "Pt": 0.11}, "spins along [102]": {"Fe1": 0.069, "Fe2": 0.049, "Pd1": 0.022, "Pd2": 0.027, "Pt": 0.104}}}, "structure": {"cell": {"a": 8.406, "b": 3.825, "c": 8.138, "beta": 106.21}, "sites": [["Fe", "4i", 0.0022, 0, 0.3314], ["Fe", "4i", 0.3323, 0, 0.1074], ["Pd", "2a", 0, 0, 0], ["Pd", "4i", 0.336, 0, 0.4382], ["Pt", "4i", 0.3321, 0, 0.7833]], "relaxed_in": "r²SCAN", "starting_structure": "a calculated one from the Alexandria database"}, "ground_state": {"method": "r²SCAN", "program": "dft", "energy_above_hull_meV_per_atom": 26, "magnetic_order": "ferromagnetic"}, "notes_on_the_results": {"notes": ["Spin–orbit coupling is added to the collinear state by second variation. In r²SCAN the spin moments within atomic spheres are Fe1 3.35, Fe2 3.27, Pd1 0.35, Pd2 0.32, Pt 0.42 μB. The magnetic atoms are taken to be those of Fe1 and Fe2.", "The easiest direction is [1 0 −0.29]. Spins along [102] cost 0.75 meV per magnetic atom more, and along b, the hardest, 0.88. The barrier between the first two is K = 3.81 MJ/m³, to within about 0.20 from the k-points and how they are summed.", "In meV per magnetic atom, the energy along [102] less that along [1 0 −0.29] is made of +0.77 from spin–orbit coupling in second variation with smearing, +0.01 from removing the smearing and −0.03 from the dipolar fields between the atoms (without a sample's shape). Half the change in each element's spin–orbit energy is Fe −0.13, Pd +0.14, Pt +0.77. That splits what two elements cause together equally between them, and would add up to the first part if second order were exact.", "Orbital moments are means over a site's atoms, projected on orthogonalised (Löwdin) atomic orbitals, in second variation, and positive where parallel to the atom's spin.", "The dipolar part is summed over the spin density of the run without spin–orbit coupling. It leaves out each atom's field on itself, taking an atom to be all the points that lie nearest to it.", "In its projected form, r²SCAN sees the spin density only along the direction that is being tested, so a tilt of the spins away from that direction has no exchange field. Symmetry lets the spins cant when they lie along some of these directions. The projected form leaves out the energy of that canting, which can exceed the whole anisotropy, and reverse its sign.", "The finest k-mesh has 2,400 points. The directions' energies are summed on it by tetrahedra, which have no smearing but converge more slowly with the k-mesh. The density, the spin and orbital moments and the elements' shares have a Gaussian smearing of 0.1 eV. The PAW data and the cutoff, of 627 eV, are the defaults of the DFT code."]}, "run_times": {"this_property": ["r²SCAN single point (9 atoms, 300 k-points, spin-polarised): 23 s on 8 vCPUs (Intel Xeon).", "NumPy and SciPy, dipolar sum over the spin density: 3 s on 8 vCPUs (Intel Xeon).", "r²SCAN single point with force-theorem magnetic anisotropy, continued from the converged state, 2 runs (9 atoms, 300 k-points, spin-polarised): 64 s and 4.0 min (2,400-point k-mesh for the non-self-consistent bands) on 8 vCPUs (Intel Xeon).", "Together these used 44 vCPU-minutes."]}}